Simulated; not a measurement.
{"formula": "Co2AgZn9", "space_group": "P4/mmm", "property": "electric field gradients and quadrupole couplings", "method": {"name": "r²SCAN", "program": "dft", "known_error": "In our tests on 74 crystals, none a known magnet or with a U, 83 quadrupole couplings lay typically 10% from the measured ones, but small ones can be far off, and in four salts with nearly degenerate d orbitals Fe's Mössbauer splittings were mostly 1.6 to 3 times too large."}, "notes": ["The gradients are for atoms at rest. Vzz is the tensor's principal value of largest size. A coupling is the size of eQVzz/h, for the isotope's tabulated quadrupole moment Q (Stone, IAEA, INDC(NDS)-0833, 2021). A site's number counts its element's sites in the structure's order.", "At Ag, Zn1, Zn2, Zn3 and Zn4, a coarser mesh of k-points may change the gradient by up to a quarter, or by 0.04 × 10²¹ V/m² where it is small.", "The gradients are those of the magnetic state, whose order, uneven filling of the orbitals or slight distortion can give a site a gradient or an asymmetry that the structure's symmetry forbids. Where it makes a site's atoms differ, the largest is given. An NQR line leaves out the hyperfine field of that order, which would split it.", "The remaining notes are on the crystal's structure and ground state.", "r²SCAN puts the magnetic metals Cr, Fe and Co too low in energy beside many of their compounds, so one that has been made can seem unstable, most of all where that element is among its competing phases.", "r²SCAN can give a metal moments that are too large, or that the real one lacks, and can choose the wrong order."], "caution": "Some of these results are doubtful; see the notes after them.", "values": {"sites": {"Co": {"Vzz_1e21_V_per_m2": 2.07, "asymmetry": 0.0, "Vzz_axis": "along c", "isotope": "59Co", "quadrupole_coupling_size_MHz": 21.0, "highest_NQR_line_MHz": 4.5}, "Ag": {"Vzz_1e21_V_per_m2": 1.44, "asymmetry": 0.0}, "Zn1": {"Vzz_1e21_V_per_m2": 0.24, "asymmetry": 0.0, "isotope": "67Zn", "quadrupole_coupling_size_MHz": 0.72, "highest_NQR_line_MHz": 0.216}, "Zn2": {"Vzz_1e21_V_per_m2": 3.85, "asymmetry": 0.74, "isotope": "67Zn", "quadrupole_coupling_size_MHz": 11.4, "highest_NQR_line_MHz": 3.13}, "Zn3": {"Vzz_1e21_V_per_m2": 3.89, "asymmetry": 0.0, "isotope": "67Zn", "quadrupole_coupling_size_MHz": 11.5, "highest_NQR_line_MHz": 3.44}, "Zn4": {"Vzz_1e21_V_per_m2": 1.2, "asymmetry": 0.56, "isotope": "67Zn", "quadrupole_coupling_size_MHz": 3.55, "highest_NQR_line_MHz": 1.01}}}, "structure": {"cell": {"a": 3.806, "c": 11.073}, "sites": [["Co", "2g", 0, 0, 0.3469], ["Ag", "1a", 0, 0, 0], ["Zn", "1c", 0.5, 0.5, 0], ["Zn", "2e", 0, 0.5, 0.5], ["Zn", "2h", 0.5, 0.5, 0.3385], ["Zn", "4i", 0, 0.5, 0.1828]], "relaxed_in": "r²SCAN", "starting_structure": "a calculated one from the Alexandria database"}, "ground_state": {"method": "r²SCAN", "program": "dft", "energy_above_hull_meV_per_atom": 51, "magnetic_order": "antiferromagnetic"}, "notes_on_the_results": {"notes": ["At Co, a coarser mesh of k-points changes the gradient by 7%.", "By Löwdin's projections, Co's d orbitals hold 8.14 electrons, and dxy + dx²−y² − (dxz + dyz)/2 − dz² is +0.09, with z along the axis of Vzz. These counts move charge from anions to cations, so they compare only between sites with like neighbours, and to about 0.03 electron. A positive imbalance makes Vzz more positive, but uneven p orbitals, which aren't counted, often outweigh it."]}, "run_times": {"this_property": ["r²SCAN single point with electric field gradients, 2 runs (24 atoms, spin-polarised): 28 s (576 k-points) and 51 s (392 k-points) on 16 vCPUs.", "r²SCAN single point (24 atoms, 392 k-points, spin-polarised): 83 s on 16 vCPUs (Intel Xeon).", "Together these used 43 vCPU-minutes."]}}